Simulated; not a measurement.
{"formula": "SrRh2", "space_group": "Fd-3m", "property": "electric field gradients and quadrupole couplings", "method": {"name": "r²SCAN", "program": "dft", "known_error": "In our tests on 74 crystals, none a known magnet or with a U, 83 quadrupole couplings lay typically 10% from the measured ones, but small ones can be far off, and in four salts with nearly degenerate d orbitals Fe's Mössbauer splittings were mostly 1.6 to 3 times too large."}, "notes": ["The gradients are for atoms at rest. Vzz is the tensor's principal value of largest size.", "The gradients are those of the magnetic state, whose order, uneven filling of the orbitals or slight distortion can give a site a gradient or an asymmetry that the structure's symmetry forbids. Where it makes a site's atoms differ, the largest is given."], "caution": "The crystal's structure or ground state is in some doubt; see the notes after the results.", "values": {"sites": {"Sr": {"Vzz_1e21_V_per_m2": 0.0}, "Rh": {"Vzz_1e21_V_per_m2": -2.09, "asymmetry": 0.0, "Vzz_axis": "along ⟨111⟩"}}}, "structure": {"origin_choice": 2, "cell": {"a": 7.694}, "sites": [["Sr", "8a", 0.125, 0.125, 0.125], ["Rh", "16d", 0.5, 0.5, 0.5]], "relaxed_in": "r²SCAN", "starting_structure": "a measured one from the Crystallography Open Database"}, "ground_state": {"method": "r²SCAN", "program": "dft", "energy_above_hull_meV_per_atom": 0, "magnetic_order": "ferromagnetic"}, "notes_on_the_results": {"notes": ["By Löwdin's projections, Rh's d orbitals hold 8.31 electrons, and dxy + dx²−y² − (dxz + dyz)/2 − dz² is +0.30, with z along the axis of Vzz. These counts move charge from anions to cations, so they compare only between sites with like neighbours, and to about 0.03 electron. A positive imbalance makes Vzz more positive, but uneven p orbitals, which aren't counted, often outweigh it.", "The remaining notes are on the crystal's structure and ground state.", "DFT often gives a metal weak moments that the real one lacks, so this one's may not be real."]}, "run_times": {"this_property": ["r²SCAN single point with electric field gradients (6 atoms, 15×15×15 k-mesh, spin-polarised): 11 s on 16 vCPUs (AMD EPYC).", "r²SCAN single point with electric field gradients (6 atoms, 12×12×12 k-mesh, spin-polarised): 36 s on 4 vCPUs (Intel Xeon).", "r²SCAN single point (6 atoms, 9×9×9 k-mesh, spin-polarised): 19 s on 4 vCPUs (Intel Xeon).", "Together these used 6.6 vCPU-minutes."]}}